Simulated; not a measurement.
{"step": "CH3C(CH2)NCCH2* → CH3C(CH2)N* + CH2C*", "face": "NiSi₂(111)", "about": "Part of a network of reactions for the thermal atomic layer deposition of NiSi2 on itself. The slab was cut from the crystal at rev-vdW-DF2's lattice (a = 5.437 Å), and is 10.9 Å thick, with its lowest 50% of atoms held and Si outermost. In rev-vdW-DF2 it had the lowest surface energy of 18 endings of 9 low-index faces that aren't polar, each in its smallest cell, at chemical potentials midway between those of the film's equilibria with its two neighbouring solids. In rev-vdW-DF2's tests of this slab with Cl, CO and an adatom, a finer k-mesh than the energies' moved an energy of adsorption by up to 0.02 eV (2.5%), a wider cell (where the site was the same) by 0.009 eV (1.1%), and more held layers by 0.01 eV (1.2%), where the percentages are of those energies' mean size.", "method": "Plane-wave PAW DFT in our DFT code. rev-vdW-DF2 made the structures and vibrations, from starts that learned potentials proposed, and r²SCAN+rVV10, optB88-vdW and RPBE are single points on those structures. optB88-vdW is close kin to rev-vdW-DF2, so their agreement shows little, and RPBE has no dispersion, so it binds large fragments too weakly. A star marks what is adsorbed. Each fragment is alone in its cell on a clean face, where a film that grows is crowded and rough. Energies are electronic, with no zero-point energy unless they say so. The slab is Ni36Si72, with its lowest 54 atoms held, in a cell of 1.15 nm² by 27.5 Å, with a dipole correction. Its k-mesh is 2×2 shifted for structures and 3×3 shifted for energies, which are extrapolated from a Gaussian smearing of 0.2 eV. Each energy had a search for lower electronic states. rev-vdW-DF2's also tested for a magnet, and the other methods have spin only where it found one. Wavenumbers are with the slab held still, so by the reduced mass the stretch of a bond to one of its atoms is too low, by up to about half where that atom is much the lighter. Reactants and products are each at their lowest found, and apart, from runs that aren't among those timed here. Free molecules and solids were relaxed in rev-vdW-DF2 too, in cells and meshes of their own, and each method has one cutoff for them and the slab. Atoms count as bonded within 1.22 times the sum of their covalent radii plus 0.1 Å, and hollows of different stacking aren't told apart.", "search": "The learned potential PET-MAD began 18 scans and 40 guesses with the bonds half made, and refined the lowest, which it also tried at 24 other places. Another learned potential climbed from 32 copies of the lowest tops. DFT tried 1 of the lowest paths, and a lower one may exist. Moves between sites and conformers are taken to be faster than the step. One calculator jumped between all these structures, which is the likely cause of any warning on its trajectory's energy.", "known_errors": ["Against 15 barriers of small molecules on Ru, Rh, Ir and NiAl, derived from measurements (three are those of functionals that match molecular beams, one of them RPBE), the mean absolute error was 0.41 eV (46% of the mean size) in rev-vdW-DF2, 0.50 (55%) in r²SCAN+rVV10, 0.35 (39%) in optB88-vdW and 0.16 (18%) in RPBE. On average rev-vdW-DF2 put the 7 from the gas 0.56 eV (77%) too low, the 5 splittings on the surface 0.29 eV (31%) too low and the 3 recombinations 0.28 eV (22%) too high. In rev-vdW-DF2, 29 differences between them of over 0.2 eV (0.87 on average) were 58% off, and 86% had the right sign. So rev-vdW-DF2 missed our pass mark (0.2 eV and 25%, with differences under 50% off and 85% right in sign). RPBE met it. Trends between faces are barely tested. No measured case had a halogen, a precursor or a large ligand, or was on Mo or a silicide.", "A random 162 steps were searched again on PET-MAD alone, about three times as hard and from another seed. In rev-vdW-DF2 its top was over 0.1 eV lower (about 14% of a typical barrier) in 24, and that much higher in 11. Only 10 of the lower ones were converged saddles that lead to the products, and those were at most 0.5 eV lower.", "As a test of the program alone, VASP made r²SCAN+rVV10 single points on the same structures for 1099 steps of smaller fragments without spin. Its barriers differed from our DFT code's by a mean 0.004 eV (0.6% of their mean size), and by at most 0.03."], "outcome": "The top is a saddle that was converged on DFT's forces, with a negative curvature along its mode. DFT relaxations from its two sides gave the structures before and after it. Those could stop at 0.05 eV/Å, so either may be a shelf and no true minimum.", "top_above_the_reactants_eV": {"rev-vdW-DF2": 1.12, "r²SCAN+rVV10": 1.17, "optB88-vdW": 1.08, "RPBE": 1.18, "range": "0.10 eV, 9% of their mean size (0.09 eV without RPBE)"}, "top_above_the_free_molecule_eV": {"rev-vdW-DF2": -1.3, "r²SCAN+rVV10": -1.59, "optB88-vdW": -1.33, "RPBE": 0.0, "range": "1.59 eV, 151% of their mean size (0.29 eV without RPBE)", "signs": "too near zero to tell"}, "reaction_energy_eV": {"rev-vdW-DF2": 0.25, "r²SCAN+rVV10": 0.32, "optB88-vdW": 0.19, "RPBE": 0.3, "range": "0.13 eV, 49% of their mean size (0.13 eV without RPBE)", "signs": "agree"}, "rates": {"about": "By transition-state theory, at kT/h over the highest in free energy of the top and the two sides, with no tunnelling, diffusion or count of equivalent paths. Where two fragments meet, a constant is per site, and is to be multiplied by both coverages. The adsorbate's atoms vibrate harmonically on a rigid slab, with imaginary modes and those under 50 cm⁻¹ raised to that, which understates the entropy of what is loosely bound.", "°C": [200, 300, 400], "forward": {"rev-vdW-DF2_zero_point_change_to_the_top_eV": -0.07, "rev-vdW-DF2_prefactor_over_the_top_at_300_°C_per_s": "3.6e+12", "log10_rate_constant_per_s": {"rev-vdW-DF2": [1.3, 3.3, 4.7], "r²SCAN+rVV10": [0.8, 2.9, 4.4], "optB88-vdW": [1.7, 3.6, 5.0], "RPBE": [0.7, 2.8, 4.3], "range": [1.0, 0.8, 0.7], "range_without_RPBE": [0.9, 0.7, 0.6]}}, "backward": {"rev-vdW-DF2_zero_point_change_to_the_top_eV": -0.03, "rev-vdW-DF2_prefactor_over_the_top_at_300_°C_per_s": "5.0e+12", "log10_rate_constant_per_s": {"rev-vdW-DF2": [3.7, 5.3, 6.5], "r²SCAN+rVV10": [4.1, 5.6, 6.7], "optB88-vdW": [3.5, 5.2, 6.3], "RPBE": [3.7, 5.3, 6.4], "range": [0.6, 0.4, 0.4], "range_without_RPBE": [0.6, 0.4, 0.4]}}, "from_the_gas": {"about": "Of an ideal gas that is trapped at every collision, and then either leaves or takes this step, on 15 sites a nm².", "collisions_per_site_and_s_at_10_Pa": [9000.0, 8100.0, 7500.0], "log10_chance_per_collision": {"rev-vdW-DF2": [0.0, 0.0, 0.0], "r²SCAN+rVV10": [0.0, 0.0, 0.0], "optB88-vdW": [0.0, 0.0, 0.0], "RPBE": [-7.1, -7.1, -7.0], "range": [7.1, 7.1, 7.0], "range_without_RPBE": [0.0, 0.0, 0.0]}}}, "in_rev-vdW-DF2": {"apart": {"CH3C(CH2)NCCH2*": "C to 1 Si (×2); C to 1 Ni and 1 Si", "CH3C(CH2)N*": "C to 1 Si; N to 1 Ni and 1 Si", "CH2C*": "C to 1 Ni and 2 Si; C to 1 Si"}, "along_the_path": {"before": {"eV_against_the_top_on_the_structures_mesh": -1.01, "parting_C4–N5_Å": 1.47, "bonded": "C to 1 Si (×2); C to 1 Ni and 1 Si; N to 1 Si"}, "top": {"eV_against_the_top_on_the_structures_mesh": 0.0, "parting_C4–N5_Å": 2.29, "bonded": "C to 1 Si (×2); C to 1 Ni and 1 Si; N to 1 Si"}, "after": {"eV_against_the_top_on_the_structures_mesh": -0.16, "parting_C4–N5_Å": 2.95, "bonded": "C to 1 Si (×2); C to 1 Ni and 1 Si; N to 1 Si"}}, "at_the_top": {"bonds_to_the_slab_Å": {"C1–Si(s)": [1.99], "C4–Si(s)": [1.88], "C4–Ni(s)": [1.92], "N5–Si(s)": [1.78], "C7–Si(s)": [1.94]}, "own_bonds_Å": {"C1–C4": 1.45, "N5–C6": 1.29, "C6–C7": 1.51, "C6–C10": 1.51}, "bader_charge_e": -2.5, "bader_charges_e": {"C1": -0.5, "C4": -0.83, "N5": -1.48, "C6": 0.67, "C7": -0.6, "C10": 0.01}, "work_function_eV": {"clean": 4.74, "with_it": 4.04}, "d_band_centre_of_the_bonded_atoms_when_clean_eV": -2.67, "largest_move_of_a_slab_atom_Å": 0.2, "wavenumbers_cm-1": "203i 115 127 167 189 196 274 314 366 386 444 452 490 574 605 664 705 834 931 939 979 1027 1069 1093 1151 1171 1331 1376 1378 1412 1419 1537 2928 2931 2936 2980 2987 2992 3053", "structure_Å": "C1 0.00 0.00 1.69; H2 -0.11 -0.85 2.38; H3 0.55 0.83 2.17; C4 -1.17 0.45 0.95; N5 -1.68 2.57 1.64; C6 -2.82 2.57 2.23; C7 -4.05 3.38 1.88; H8 -3.85 4.47 1.94; H9 -4.87 3.14 2.57; C10 -3.04 1.60 3.37; H11 -2.14 1.02 3.58; H12 -3.88 0.93 3.12; H13 -3.34 2.16 4.28; Si(s) 1.03 -0.26 0.00; Ni(s) -0.85 0.98 -0.87; Si(s) -2.72 -0.23 0.15; Si(s) -1.03 3.14 0.08; Si(s) -4.62 3.12 0.04"}}, "notes": ["No barrier was sought between the gas and its adsorbed state."], "run_times": ["a search for a fragment's poses with the learned potential PET-MAD (121 atoms): 1,084 s on 16 vCPUs (AMD EPYC).", "a search for a step's saddles with the learned potential PET-MAD (121 atoms): 910 s on 16 vCPUs (AMD EPYC).", "rev-vdW-DF2 search for a saddle and its ends in our DFT code, with the learned potential PET-MAD choosing the steps (121 atoms): 962 s on 16 vCPUs (Intel Xeon).", "rev-vdW-DF2 relaxation of a slab in our DFT code (108 atoms): 33 s on 16 vCPUs (AMD EPYC).", "rev-vdW-DF2 single point on a slab in our DFT code, with a search for lower electronic states, 3 runs (108 to 121 atoms): 26 to 631 s each on 16 vCPUs (AMD EPYC, Intel Xeon).", "r²SCAN+rVV10 single point on a slab in our DFT code, with a search for lower electronic states, 2 runs (108 to 121 atoms): 128 to 633 s each on 16 vCPUs (AMD EPYC, Intel Xeon).", "optB88-vdW single point on a slab in our DFT code, with a search for lower electronic states, 2 runs (108 to 121 atoms): 47 to 242 s each on 16 vCPUs (AMD EPYC, Intel Xeon).", "RPBE single point on a slab in our DFT code, with a search for lower electronic states, 2 runs (108 to 121 atoms): 45 to 64 s each on 16 vCPUs (AMD EPYC, Intel Xeon).", "searches for saddles and their ends with a learned potential, and not DFT (121 atoms): 27 s on one shared H100.", "rev-vdW-DF2 force constants of an adsorbate by finite differences in our DFT code, 3 runs (121 atoms): 469 to 1,021 s each on 16 vCPUs (AMD EPYC)."]}